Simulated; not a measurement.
{"material": "amorphous Si₃N₄", "defect": "interstitial Ti", "method": "These results are calculated by density functional theory, in the hybrid HSE06 unless a key names another functional. The film is modelled by 6 periodic cells, with no surface, which were chosen from 32 for a low energy, a wide gap and few dangling bonds. First learned NEP potentials quenched them from the melt at about 20 K/ps and a chosen density, with springs against gas molecules, and the learned PET-MAD-S 1.6 annealed those. r²SCAN then aged each by keeping whichever of over 100 local disturbances lowered it, and r²SCAN+rVV10 relaxed it to zero stress. Plain r²SCAN then relaxed its atoms once more. Each site is a random hollow of a cell. The film only relaxes about the defect, and isn't melted or annealed with it, so an impurity that was there during growth may be bonded otherwise. The search can move the defect by a bond or more, and to another place at each charge. Our plane-wave PAW DFT code relaxed each charge at fixed volume and spin, first in r²SCAN (500 eV) from distorted starts and from the neighbouring charges' structures, and then in HSE06 (450 eV) from the best of those, at Γ. Spin–orbit coupling and zero-point motion are left out. Charged cells have Kumagai and Oba's correction, and vertical levels that of Gake et al., both in our own code, with the film's dielectric constants from perturbation theory in r²SCAN, at Γ in one to three of its cells.", "known_error": "In our tests, mostly on vacancies, H and main-group guests in oxides and nitrides, a site's thermodynamic level in HSE06 moved by 0.05 eV in VASP at the same structures (root mean square), by 0.2 in a cell four times as large, and by 0.2 with 60% more starts, which moved a mean of six sites by 0.1. Most hardly moved, and a few by 1 eV or more. Those starts moved HSE06's vertical levels by 0.4 eV, and formation energies in both HSE06 and r²SCAN by 0.2, apart from two sites in Si₃N₄. Where we compared them, HSE06's gaps of such cells lay from about 1.5 eV under measured ones (SiO₂ and AlN) to about 1 over (Nb₂O₅), so whether a level near an edge is in a real film's gap isn't settled.", "check_against_measurements": "We found no measured level of an identified defect in an amorphous nitride. In HSE06, eleven vertical levels in amorphous oxides were 0.9 eV from measured absorption, photoemission and detrapping energies (root mean square), which misses our bar of 0.6, though an absorption also has the attraction that these leave out. The error in a change was 1.2 eV, against 2.1 for predicting none. HSE06's thermodynamic levels in two silicate glasses failed against redox potentials in melts: under 80% of pairs were in order, and changes were worse than predicting none. A melt compensates each charge and these cells don't, and the errors follow the defect's charge, by about 1 eV for each unit.", "definitions": "A level is the Fermi level at which two relaxed charges are equal in energy, whatever barrier lies between them. A vertical level keeps the atoms of its first charge, and has no attraction between electron and hole. Each method's edges are its own highest filled and lowest empty levels of the same cell with nothing added. They can be tail states, and they and the film's own traps can lie on the miscoordinated atoms that a fast quench leaves. U is the level at which a charge gains an electron less that at which it loses one. It is given only at sites where every carrier is on or beside the defect, and the spin on the Ti changes in both steps with no bond between anions made or broken, so its mean needn't be the difference of the mean levels. A carrier counts as spread if under about half of it lies in a sphere of 15 atoms' volume. So small a cell can't hold a shallow, hydrogen-like state. A state with no unpaired electron is spin-restricted. Each method has its own state of each charge, which is the lowest that it found, except that one with a spread carrier has to be 0.7 eV lower to count, and one with a carrier trapped elsewhere 0.5 eV. Charges that weren't tried can be lower, as the film itself can trap further carriers. A bond is any contact within 0.45 Å of the covalent radii's sum that no third atom bridges at over 80°. Formation energies have the Fermi level at the method's own valence edge, and exchange atoms with ω-Ti. They leave out what the glass itself gained, where undoing the defect shows a gain. If the Ti held all the change, its formal valence would be the charge. An atom's spin or share is that in its Voronoi cell.", "charges_tried": ["+3", "+2", "+1", "0"], "charges_left_out_as_too_large_for_the_cell": ["+4"], "site": "3 of 6", "place_angstrom": [0.76, 1.02, 9.28], "the_host_cells_atoms_by_number_of_bonds_in_r2scan": {"N": {"2": 2, "3": 58, "4": 4}, "Si": {"4": 46, "5": 2}}, "structure_before_relaxing_made_from_the_r2scan_host": {"lattice_angstrom": [[10.363, -0.041, -0.136], [-0.044, 10.863, -0.003], [-0.137, -0.004, 10.615]], "positions_angstrom": {"N1": [3.04, 2.51, 8.43], "N2": [-0.09, 9.05, 1.24], "N3": [1.96, 9.87, 6.26], "N4": [-0.07, 11.38, 4.75], "N5": [0.28, 3.41, 8.57], "N6": [6.81, 1.57, 6.49], "N7": [0.49, 6.35, 8.91], "N8": [5.92, 7.85, 3.99], "N9": [4.31, 0.57, 6.84], "N10": [3.05, 3.86, 4.14], "N11": [4.93, 1.54, 4.39], "N12": [10.06, 4.34, 0.41], "N13": [9.51, 6.53, 1.94], "N14": [2.11, 1.58, 4.83], "N15": [7.26, 5.48, 0.38], "N16": [8.99, 7.84, 4.51], "N17": [4.69, 0.67, 9.92], "N18": [4.78, 9.0, 10.05], "N19": [0.64, 0.8, 7.42], "N20": [9.69, 5.72, 6.24], "N21": [2.15, 7.24, 5.91], "N22": [6.83, 2.34, 9.8], "N23": [4.6, 6.34, 0.4], "N24": [0.63, 3.12, 2.92], "N25": [9.13, 1.8, 0.97], "N26": [2.05, 4.66, 6.71], "N27": [8.69, 7.51, 9.84], "N28": [7.23, 5.23, 6.66], "N29": [8.1, 3.93, 2.38], "N30": [4.66, 8.51, 6.81], "N31": [4.69, 3.41, 6.43], "N32": [3.4, 6.92, 8.5], "N33": [0.88, 5.75, 4.14], "N34": [4.54, 5.79, 5.53], "N35": [4.69, 3.61, 0.44], "N36": [1.81, 2.39, 0.62], "N37": [10.05, 8.76, 7.19], "N38": [7.55, 8.2, 1.79], "N39": [2.55, 10.18, 0.77], "N40": [6.65, 3.65, 4.76], "N41": [8.69, -0.62, 2.88], "N42": [6.31, 1.79, 1.8], "N43": [3.6, 1.41, 2.37], "N44": [8.1, 1.71, 3.92], "N45": [7.56, 7.81, 6.54], "N46": [8.73, 0.95, 8.56], "N47": [0.87, 8.62, 3.64], "N48": [9.04, 2.95, 6.47], "N49": [3.75, 7.38, 2.89], "N50": [0.96, 0.48, 2.42], "N51": [7.62, 5.99, 4.08], "N52": [3.59, 9.48, 4.52], "N53": [2.67, 10.45, 8.66], "N54": [5.63, 10.14, 2.57], "N55": [8.56, 5.0, 8.76], "N56": [6.17, 7.05, 8.76], "N57": [2.23, 7.42, 0.35], "N58": [7.39, 10.55, 0.2], "N59": [5.56, 5.2, 2.7], "N60": [2.22, 4.71, 9.71], "N61": [8.18, 10.38, 5.86], "N62": [0.71, 9.08, 9.41], "N63": [2.53, 4.99, 1.76], "N64": [6.62, 9.94, 8.14], "Si65": [9.86, 1.98, 7.73], "Si66": [3.51, 10.14, 10.1], "Si67": [7.54, 6.21, 9.46], "Si68": [3.42, 2.16, 3.93], "Si69": [7.61, 0.29, 7.33], "Si70": [-0.07, 7.1, 3.56], "Si71": [3.61, 1.02, 8.36], "Si72": [1.25, 0.56, 5.87], "Si73": [4.93, 6.43, 3.76], "Si74": [6.28, 8.32, 7.52], "Si75": [5.98, 10.22, 9.72], "Si76": [1.0, 5.84, 5.91], "Si77": [5.22, 0.94, 2.8], "Si78": [3.81, 9.92, 6.21], "Si79": [7.52, 7.58, 3.44], "Si80": [2.05, 8.69, 4.9], "Si81": [8.7, 0.21, 4.36], "Si82": [7.75, 2.52, 5.39], "Si83": [1.98, 3.71, 8.28], "Si84": [2.07, 6.41, 9.5], "Si85": [8.74, 4.54, 7.14], "Si86": [10.15, 4.77, 9.37], "Si87": [2.92, 3.82, 0.46], "Si88": [9.01, 7.86, 0.9], "Si89": [2.27, 0.89, 1.43], "Si90": [0.0, 9.91, 2.71], "Si91": [6.99, 4.6, 3.44], "Si92": [5.61, 5.08, 0.93], "Si93": [0.8, 1.6, 3.7], "Si94": [5.21, 1.77, 6.05], "Si95": [1.71, 4.5, 3.22], "Si96": [7.26, 9.9, 1.81], "Si97": [1.07, 9.98, 7.97], "Si98": [3.63, 7.11, 6.8], "Si99": [0.2, 2.86, 1.2], "Si100": [5.88, 4.57, 6.0], "Si101": [3.42, 4.32, 5.73], "Si102": [7.94, 2.22, 2.23], "Si103": [5.66, 2.2, 0.15], "Si104": [3.22, 6.58, 1.46], "Si105": [8.75, 5.05, 1.27], "Si106": [8.83, 8.81, 6.04], "Si107": [4.71, 7.31, 9.63], "Si108": [1.38, 8.93, 0.37], "Si109": [10.0, 7.84, 8.69], "Si110": [8.15, 6.4, 5.68], "Si111": [8.03, 1.26, 10.16], "Si112": [4.7, 8.87, 3.36], "Ti113": [0.76, 1.02, 9.28]}}, "gap_in_hse06_ev": 4.19, "gap_in_r2scan_ev": 3.3, "levels": [{"charges": "+3/+2", "above_valence_edge_in_hse06_ev": 1.25, "below_conduction_edge_in_hse06_ev": 2.93, "above_valence_edge_in_r2scan_ev": 0.66}, {"charges": "+2/+1", "above_valence_edge_in_hse06_ev": 2.19, "below_conduction_edge_in_hse06_ev": 1.99, "above_valence_edge_in_r2scan_ev": 1.46}, {"charges": "+1/0", "above_valence_edge_in_hse06_ev": 2.9, "below_conduction_edge_in_hse06_ev": 1.28, "above_valence_edge_in_r2scan_ev": 2.28}], "vertical_levels": [{"from_charge": "+3", "to_charge": "+2", "above_valence_edge_in_hse06_ev": 1.96, "below_conduction_edge_in_hse06_ev": 2.23}, {"from_charge": "+2", "to_charge": "+3", "above_valence_edge_in_hse06_ev": 0.46, "below_conduction_edge_in_hse06_ev": 3.72}, {"from_charge": "+1", "to_charge": "+2", "above_valence_edge_in_hse06_ev": 0.77, "below_conduction_edge_in_hse06_ev": 3.42}, {"from_charge": "+1", "to_charge": "0", "above_valence_edge_in_hse06_ev": 3.57, "below_conduction_edge_in_hse06_ev": 0.62}, {"from_charge": "0", "to_charge": "+1", "above_valence_edge_in_hse06_ev": 2.22, "below_conduction_edge_in_hse06_ev": 1.97}], "u_by_charge_in_hse06_ev": {"+2": 0.94, "+1": 0.71}, "states_in_hse06": [{"charge": "+3", "unpaired_electrons": 1, "carriers": "on or beside the defect", "lowest_of_the_charges_tried_at_fermi_levels": "below 1.25 eV", "formation_energy_in_r2scan_ev": -2.44, "correction_included_in_hse06_ev": 2.59, "bonds_of_the_added_Ti": "N at 1.94, N at 2.08, N at 2.12, N at 2.15, N at 2.25 Å", "atoms_with_most_spin": [{"atom": "Ti113", "spin": 0.87}], "unpaired_electrons_tried_in_either_method": [1, 3], "starts": {"HSE06": 1, "r²SCAN": 16}, "largest_force_ev_per_angstrom": 0.008, "relaxed_positions_of_atoms_that_moved_over_0.15_angstrom": {"N1": [2.89, 2.4, 8.45], "N5": [0.36, 3.27, 8.65], "N53": [2.6, 10.61, 8.71], "Si71": [3.79, 1.01, 8.34], "Si97": [1.04, 9.85, 7.89], "Ti113": [1.45, 1.43, 9.33]}}, {"charge": "+2", "unpaired_electrons": 2, "carriers": "on or beside the defect", "lowest_of_the_charges_tried_at_fermi_levels": "above 1.25 eV and below 2.19 eV", "formation_energy_in_r2scan_ev": -1.78, "correction_included_in_hse06_ev": 1.32, "bonds_of_the_added_Ti": "N at 2.03, N at 2.15, N at 2.17, N at 2.23, N at 2.31 Å", "atoms_with_most_spin": [{"atom": "Ti113", "spin": 1.55}], "unpaired_electrons_tried_in_either_method": [0, 2], "starts": {"HSE06": 1, "r²SCAN": 11}, "largest_force_ev_per_angstrom": 0.016, "relaxed_positions_of_atoms_that_moved_over_0.15_angstrom": {"N1": [2.9, 2.41, 8.44], "Ti113": [1.39, 1.41, 9.36]}}, {"charge": "+1", "unpaired_electrons": 1, "carriers": "on or beside the defect", "lowest_of_the_charges_tried_at_fermi_levels": "above 2.19 eV and below 2.90 eV", "formation_energy_in_r2scan_ev": -0.32, "correction_included_in_hse06_ev": 0.46, "bonds_of_the_added_Ti": "N at 2.03, N at 2.06, N at 2.20, N at 2.31, N at 2.42, Si at 2.54 Å", "atoms_with_most_spin": [{"atom": "Ti113", "spin": 0.91}], "other_minima": [{"uncorrected_energy_over_this_in_hse06_ev": 0.33, "unpaired_electrons": 3}], "unpaired_electrons_tried_in_either_method": [1, 3], "starts": {"HSE06": 2, "r²SCAN": 11}, "largest_force_ev_per_angstrom": 0.035, "relaxed_positions_of_atoms_that_moved_over_0.15_angstrom": {"N1": [2.91, 2.39, 8.49], "N36": [1.75, 2.55, 0.63], "N39": [2.71, 9.81, 1.05], "N53": [2.62, 10.55, 8.77], "Si66": [3.47, 10.18, 10.24], "Si71": [3.76, 0.98, 8.39], "Si89": [2.33, 0.73, 1.28], "Ti113": [1.5, 1.39, 9.54]}}, {"charge": "0", "unpaired_electrons": 2, "carriers": "on or beside the defect", "lowest_of_the_charges_tried_at_fermi_levels": "above 2.90 eV", "formation_energy_in_r2scan_ev": 1.95, "bonds_of_the_added_Ti": "N at 2.12, N at 2.18, N at 2.23, N at 2.32, N at 2.47, Si at 2.52 Å", "atoms_with_most_spin": [{"atom": "Ti113", "spin": 1.6}], "other_minima": [{"uncorrected_energy_over_this_in_hse06_ev": 0.12, "unpaired_electrons": 4, "carriers": "some trapped elsewhere in the film"}], "unpaired_electrons_tried_in_either_method": [0, 2, 4], "starts": {"HSE06": 2, "r²SCAN": 13}, "largest_force_ev_per_angstrom": 0.026, "relaxed_positions_of_atoms_that_moved_over_0.15_angstrom": {"N36": [1.77, 2.55, 0.66], "N39": [2.71, 9.76, 1.1], "N57": [2.16, 7.25, 0.35], "Si66": [3.42, 10.27, 10.28], "Si89": [2.35, 0.72, 1.27], "Si108": [1.45, 8.8, 0.44], "Ti113": [1.45, 1.32, 9.55]}}]}